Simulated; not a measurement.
{"formula": "ZrSe2", "space_group": "P-3m1", "property": "point defect", "of": {"defect": "Mn on Zr's site"}, "method": {"name": "HSE06 supercell at one k-point, with the atoms held where r²SCAN+rVV10 left them after a search in PBEsol, and corrected for its size", "program": "VASP 6.6.1, with our DFT code for the band gap and the permittivities, and pydefect 0.10.1 for the correction", "known_error": "Twelve levels of V to Ni in five semiconductors, none an oxide or halide, lay 0.2 eV too near the valence band on average and up to 0.75."}, "notes": ["Charges from +3 to −1 were calculated, in a supercell of 54 atoms whose images lie 11.4 Å apart. There, at one mean-value k-point, away from Γ, VASP relaxed 23 defect structures with PBEsol, and then, with r²SCAN+rVV10, the best at each charge that the defect held. A relaxation stops, often at its first step in the second functional, once it is predicted to gain under 4 meV more in the first or 8 meV in the second, and that gain is counted. One that runs out of steps may have up to 50 meV left. The size correction (after Kumagai and Oba) uses a static permittivity of 7 to 58 by axis.", "Where Mn has a partly filled d or f shell, its levels are less sure, since its structures and spins are r²SCAN's, and a hybrid too can misplace such a shell.", "Only the nearest neighbours are listed, so longer bonds may be left out."], "caution": "The crystal's structure or ground state is in some doubt; see the notes after the results.", "values": {"host_band_gap_eV": 0.96, "stable_charges": [0, -1], "transition_levels": [{"charges": "0/-1", "above_valence_band_eV": 0.3, "below_conduction_band_eV": 0.66}]}, "structure": {"cell": {"a": 3.788, "c": 6.183}, "sites": [["Zr", "1a", 0, 0, 0], ["Se", "2d", "1/3", "2/3", 0.2537]], "relaxed_in": "r²SCAN+rVV10", "starting_structure": "a calculated one from the Materials Project"}, "ground_state": {"method": "r²SCAN+rVV10", "program": "our DFT code", "energy_above_hull_meV_per_atom": 0, "magnetic_order": "none"}, "notes_on_the_results": {"notes": ["VASP then ran HSE06 on two of the defect's structures and on the perfect cell, with the atoms held. Those are the states that were stable in r²SCAN or might become so, and the hybrid hasn't tested any other charge. The valence-band top is the perfect cell's highest level, moved by r²SCAN's step from its k-point to the true top, and the gap of 1.0 eV is HSE06's by our DFT code.", "As the Fermi level rises through the gap, the defect's charge goes from 0 to −1. (0/−1) lies 0.30 eV above the valence-band top and 0.66 eV below the conduction-band bottom. No positive state was found to be stable in the gap.", "Counting from the valence-band top, the study from r²SCAN+rVV10's energies, in the same gap, has (0/−1) at 0.50 eV.", "At a charge of 0, with three unpaired electrons and 84% of the atoms' spin on one Mn, it has 6 Se at 2.52 to 2.56 Å, where Zr had 6 Se at 2.69 Å. At a charge of −1, with four unpaired electrons and 91% of the atoms' spin on one Mn, it has 6 Se at 2.53 to 2.69 Å, where Zr had 6 Se at 2.69 Å.", "The remaining notes are on the crystal's structure and ground state.", "At its size, the gap in r²SCAN+rVV10 is typically 20 to 40% too narrow, by our tests, and can be under half the real one."]}, "run_times": {"this_property": ["Our DFT code, r²SCAN single point, 2 runs (3 atoms): 5 s (144 k-points) and 7 s (576 k-points) on 4 vCPUs (Intel Xeon).", "Our DFT code, r²SCAN single point with band energies, 4 runs (3 atoms): from 4 s (320 k-points, bands at 12 k-points) to 9 s (320 k-points, bands at 33 k-points) on 4 vCPUs, summing to 25 s.", "Our DFT code, HSE06 single point with band energies (3 atoms, 240 k-points, bands at 3 k-points): 26 s on 16 vCPUs (AMD EPYC).", "Our DFT code, r²SCAN DFPT Γ-point phonons, permittivity and Born charges with their ground state (3 atoms, 320 k-points, 1,352-point k-mesh for the density and further k-points of its own for the field's response): 45 s on 4 vCPUs (AMD EPYC).", "pydefect, finite-size charge corrections, 22 runs: 2 to 4 s each on 4 vCPUs, summing to 59 s.", "Its runs, timed or not, include those on the perfect crystal, and the semilocal search for the defect's structures."]}}